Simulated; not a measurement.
{"formula": "Sr5Ir6O18", "space_group": "Im-3", "property": "optical response and colour of a metal", "method": {"name": "r²SCAN", "program": "dft", "known_error": "In our tests on 21 metals, its reflectance near 633 nm missed the measured one by 4 percentage points in the median, but by 19 to 28 in copper, TiN and AuAl₂, and in an earlier test by 38 in VN."}, "notes": ["The spectrum is that of independent particles, without local fields or spin–orbit coupling. The free electrons' damping isn't calculated, but taken as 0.1 eV. The transitions between bands are smeared by 0.1 eV, and their lifetimes, which would smooth peaks and dips, are left out.", "A reflectance is a flat surface's at normal incidence, and the colour is that of its mirror reflection in daylight. They and ε are means over polarisations. The film is free-standing and has that mean ε, and the sunlight is AM1.5G. The sphere is far smaller than the wavelength, and a value for a range is a mean over photon energy. The dip is the lowest clear local minimum from 390 to 750 nm, and its place is only rough.", "The lowest plasmon is taken as the first energy at which ε₁ rises through zero with an ε₂ under 2, or under 5 if that zero is sharp. The strongest peak of energy loss can lie far higher. Over 8 eV ε₁ often grazes zero, so the plasmon can be many eV wide, and another zero could have counted. Its energy hasn't been tested against measurement."], "caution": "The crystal's structure or ground state is in some doubt; see the notes after the results.", "values": {"unscreened_plasma_energy_of_free_electrons_eV": 0.84, "lowest_plasmon_eV": 23.99, "interband_onset_eV": null, "reflectance_percent": {"450 nm": 22, "550 nm": 17, "633 nm": 11, "650 nm": 10}, "permittivity_at_633_nm": {"ε1": 3.8, "ε2": 0.87}, "dip_in_reflectance": {"wavelength_nm": 740, "reflectance_percent": 7}, "interband_ε2": {"0.5 eV": 34, "0.75 eV": 14, "1 eV": 6.8, "1.25 eV": 3.7, "1.5 eV": 2.8, "2 eV": 0.82, "3 eV": 5.3, "5 eV": 4.0}, "colour_CIELAB": {"L*": 48, "a*": -6, "b*": -11, "C*": 13}, "sunlight_absorbed_by_an_opaque_piece_percent": 73, "daylight_through_a_10_nm_film_percent": 81, "absorption_of_a_small_sphere_in_water_um2_per_um3": {"400 to 700 nm": 7.7, "700 to 1350 nm": 17}, "mean_interband_ε2_from_800_to_2500_nm": 11}, "structure": {"cell": {"a": 9.296}, "sites": [["Sr", "2a", 0, 0, 0], ["Sr", "8c", 0.25, 0.25, 0.25], ["Ir", "12e", 0.1557, 0, 0.5], ["O", "12d", 0.3464, 0, 0], ["O", "24g", 0, 0.3359, 0.2896]], "relaxed_in": "r²SCAN", "starting_structure": "a calculated one from the Materials Project"}, "ground_state": {"method": "r²SCAN", "program": "dft", "energy_above_hull_meV_per_atom": 148, "magnetic_order": "none"}, "notes_on_the_results": {"notes": ["The mean ε₁ first rises through zero at 0.37 eV, but with an ε₂ of 39 that is too damped to count as a plasmon. The lowest zero that is sharp, or has little loss, is the plasmon at 23.99 eV.", "Up to 8 eV, the mean ε₂ of the transitions between bands has local peaks of 5.3 at 3.0 eV and 5.4 at 5.9 eV. It is already over 1 at 0.3 eV, the lowest energy that is looked at, so no onset is given. But it falls under 1 higher up. Counting only energies below 5 eV, it stays there longest from 1.88 eV, and that stretch ends at 2.13 eV. A clear window, in which it stays under 1 just above the plasmon, is looked for only where the plasmon lies under 5 eV.", "Between 0.5 and 5 eV, a small sphere of it in water absorbs with its most prominent peak at 1.24 eV, where its cross-section for each volume is 28 μm² per μm³ and ε is −1.7 + 3.9i. The sphere's plasmon needs ε₁ near −3.5 and a small ε₂.", "The remaining notes are on the crystal's structure and ground state.", "Started from a learned potential's guess instead, DFT relaxes the crystal into another form, with space group C2/m and 13.58 Å³ per atom, which is 33 meV per atom lower, and which the energy above the hull doesn't count.", "Another structure of this formula, one from the Materials Project in space group Im-3 too, with much the same sites but 2% smaller in volume, lies 18 meV per atom below the crystal.", "Spin–orbit coupling takes the ground state's density of states at the Fermi level from 0.46 to 0.28 per eV per atom."]}, "run_times": {"this_property": ["r²SCAN single point with independent-particle optics (29 atoms, 6×6×6 k-mesh, 310 bands, k·p interpolation between the k-points): 2.1 min on 4 vCPUs (AMD EPYC 9R45)."]}}